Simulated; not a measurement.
{"series": "F at the asymmetric 52.2° boundary (3 -4 0)/(2 -11 10) (Σ75) of Cu (fcc)", "what_changes": "the coverage", "about": "These values are gathered from the members' own records, and the series may have further members that aren't given here. A pair of members is compared in the methods that have both. The methods disagree on it if two put it in opposite orders, each by more than any stated margin, and it's otherwise too close to tell if one is within that margin. Signs are counted likewise. A percentage is null where the mean size is within the margin. Agreement between methods doesn't show that they're right.", "quantities": [{"quantity": "the added specific resistance at 300 K, in fΩ m²", "methods_and_checks": ["Plane-wave DFT, of one flat boundary in a small repeat, which r²SCAN relaxed from learned potentials' proposals. Clean, it has about 0.2 fΩ m² in r²SCAN. A resistance is from the Landauer transmission, and leaves out the perfect crystals' ballistic one. We found no usable measurement of what a known amount of an impurity adds to a boundary's resistance. On elemental metals' clean boundaries this method missed its lab check, as in earlier studies, since real polycrystals resisted up to several times as much. These energies haven't been compared with measurements."], "members": [{"member": "2.09 per nm²", "note": "The added resistance includes any change of the host's own form, which wasn't told apart from the guests' effect. ", "r²SCAN": 0.14, "PBEsol": 0.134, "LAK": 0.141}, {"member": "4.17 per nm²", "note": "The host has changed its form, which the added resistance includes. With the guests taken out again, r²SCAN relaxes it to 0.39 eV a repeat above the clean form, where it has 0.186 fΩ m² against the clean form's 0.196. ", "r²SCAN": 0.338, "PBEsol": 0.321, "LAK": 0.345}, {"member": "8.34 per nm²", "note": "The host has changed its form, which the added resistance includes. With the guests taken out again, r²SCAN relaxes it to 0.53 eV a repeat above the clean form, where it has 0.213 fΩ m² against the clean form's 0.196. ", "r²SCAN": 0.982, "PBEsol": 0.933, "LAK": 1.001}], "agreement": {"margin": 0.003, "all methods": {"on_each_member's_sign": {"agree": 3, "disagree": 0}, "on_each_pair's_order": {"agree": 3, "disagree": 0}}, "PBEsol against r²SCAN": {"on_each_member's_sign": {"agree": 3, "disagree": 0}, "on_each_pair's_order": {"agree": 3, "disagree": 0}, "mean_difference": -0.024, "mean_absolute_difference_as_percent_of_the_mean_size": 4.9, "mean_absolute_difference_in_changes_between_members_as_percent_of_their_mean_size": 5.1}, "LAK against r²SCAN": {"on_each_member's_sign": {"agree": 3, "disagree": 0}, "on_each_pair's_order": {"agree": 3, "disagree": 0}, "mean_difference": 0.009, "mean_absolute_difference_as_percent_of_the_mean_size": 1.8, "mean_absolute_difference_in_changes_between_members_as_percent_of_their_mean_size": 2.1}}}, {"quantity": "the segregation energy from the bulk, in eV for each guest, which favours the boundary if negative", "methods_and_checks": ["Plane-wave DFT, of one flat boundary in a small repeat, which r²SCAN relaxed from learned potentials' proposals. Clean, it has about 0.2 fΩ m² in r²SCAN. A resistance is from the Landauer transmission, and leaves out the perfect crystals' ballistic one. We found no usable measurement of what a known amount of an impurity adds to a boundary's resistance. On elemental metals' clean boundaries this method missed its lab check, as in earlier studies, since real polycrystals resisted up to several times as much. These energies haven't been compared with measurements."], "members": [{"member": "2.09 per nm²", "note": "The added resistance includes any change of the host's own form, which wasn't told apart from the guests' effect. ", "r²SCAN": -1.36, "PBEsol": -1.28, "RPBE": -1.13}, {"member": "4.17 per nm²", "note": "The host has changed its form, which the added resistance includes. With the guests taken out again, r²SCAN relaxes it to 0.39 eV a repeat above the clean form, where it has 0.186 fΩ m² against the clean form's 0.196. ", "r²SCAN": -1.5, "PBEsol": -1.43, "RPBE": -1.26}, {"member": "8.34 per nm²", "note": "The host has changed its form, which the added resistance includes. With the guests taken out again, r²SCAN relaxes it to 0.53 eV a repeat above the clean form, where it has 0.213 fΩ m² against the clean form's 0.196. ", "r²SCAN": -1.61, "PBEsol": -1.55, "RPBE": -1.39}], "agreement": {"margin": 0.1, "all methods": {"on_each_member's_sign": {"agree": 3, "disagree": 0}, "on_each_pair's_order": {"agree": 3, "disagree": 0}}, "PBEsol against r²SCAN": {"on_each_member's_sign": {"agree": 3, "disagree": 0}, "on_each_pair's_order": {"agree": 3, "disagree": 0}, "mean_difference": 0.07, "mean_absolute_difference_as_percent_of_the_mean_size": 4.7, "mean_absolute_difference_in_changes_between_members_as_percent_of_their_mean_size": 8.0}, "RPBE against r²SCAN": {"on_each_member's_sign": {"agree": 3, "disagree": 0}, "on_each_pair's_order": {"agree": 3, "disagree": 0}, "mean_difference": 0.23, "mean_absolute_difference_as_percent_of_the_mean_size": 15.4, "mean_absolute_difference_in_changes_between_members_as_percent_of_their_mean_size": 8.0}}}]}